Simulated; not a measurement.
{"formula": "K6SbO5Br", "space_group": "F-43m", "property": "Bader charges", "method": {"name": "r²SCAN+rVV10, with Bader's analysis of the density", "program": "our DFT code", "known_error": "In our tests on over 100 crystals, our DFT code's and VASP's mean charges of an element differed by 0.01 e in the median, and by about 0.3 e at most, in perchlorates, where our DFT code's match a calculation with all the electrons."}, "notes": ["Sites are numbered by element in the order of the structure's list, and are given only where an element's atoms differ by 0.05 e or more.", "A Bader charge is not an oxidation state: in a salt it's usually smaller, and in an alloy it also counts how the atoms share the space.", "Our own script averages the atoms' charges, and gives any maximum of the density on a bond between two like atoms of a non-metal or metalloid to those atoms.", "The values leave out spin–orbit coupling.", "The remaining notes are on the crystal's structure and ground state.", "The gap in r²SCAN+rVV10 is typically 20 to 30% too narrow, by our tests."], "structure": {"cell": {"a": 10.864}, "sites": [["K", "24f", 0.2366, 0, 0], ["Sb", "4c", 0.25, 0.25, 0.25], ["O", "4a", 0, 0, 0], ["O", "16e", 0.3501, 0.3501, 0.3501], ["Br", "4d", 0.75, 0.75, 0.75]], "relaxed_in": "r²SCAN+rVV10", "starting_structure": "a calculated one, made by putting other elements into a structure from the Materials Project or the Crystallography Open Database and relaxing it with the learned potential PET-OMat"}, "values": {"mean_charges_e": {"K": 0.82, "Sb": 2.74, "O": -1.36, "Br": -0.87}, "charges_of_unlike_sites_e": {"O1": -1.49, "O2": -1.33}, "mean_basin_volumes_Å3": {"K": 22.8, "Sb": 14.0, "O": 21.2, "Br": 56.9}}, "ground_state": {"method": "r²SCAN+rVV10", "program": "our DFT code", "energy_above_hull_meV_per_atom": 79, "magnetic_order": "none"}, "notes_on_the_results": {"notes": ["The basins leave out 2% of the cell, where the density is under 0.001 electrons per bohr³."]}, "run_times": {"this_property": ["Our DFT code, r²SCAN+rVV10 single point with Bader charges (13 atoms, 5×5×5 k-mesh): 42 s on 4 vCPUs (Intel Xeon)."]}}